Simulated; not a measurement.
{"formula": "HfSe2Cl12", "space_group": "Fdd2", "property": "effective masses", "method": {"name": "r²SCAN+rVV10 without spin–orbit coupling or phonons, as the bare bands' conductivity masses, averaged over each edge's carriers at 300 K", "program": "The DFT code and BoltzTraP2 26.3.1"}, "notes": ["A carrier's mass is the harmonic mean over directions.", "The distance to the next band is the least at one k-point, among the states within 0.1 eV of the edge.", "A density-of-states mass gives the effective density of states at 300 K, and can lie under the conductivity mass where a band isn't parabolic.", "Coordinates of k are in the reciprocal axes of the conventional cell.", "The remaining notes are on the crystal's structure and ground state.", "In a crystal of molecules, the gap in r²SCAN+rVV10 was typically 35 to 45% narrower than by G₀W₀ in our tests."], "structure": {"cell": {"a": 11.572, "b": 12.636, "c": 21.527}, "sites": [["Hf", "8a", 0, 0, 0], ["Se", "16b", 0.0089, 0.2198, 0.5821], ["Cl", "16b", 0.1141, 0.1644, 0.5045], ["Cl", "16b", 0.1184, 0.1595, 0.6569], ["Cl", "16b", 0.1211, 0.1595, 0.9996], ["Cl", "16b", 0.1189, 0.4065, 0.0799], ["Cl", "16b", 0.1204, 0.4188, 0.5814], ["Cl", "16b", 0.1242, 0.1697, 0.1718]], "relaxed_in": "r²SCAN+rVV10", "starting_structure": "a measured one from the Crystallography Open Database"}, "values": {"electron_mass_mₑ": 6.2, "electron_masses_by_direction_mₑ": {"along b": 4.3, "along a": 4.7, "along c": 26}, "electron_density_of_states_mass_mₑ": 11, "effective_density_of_conduction_states_at_300_K_per_cm3": 8.9e+20, "conduction_bottom_at": "zone-boundary point k = (0.5, 0.5, 0.5)", "distance_to_the_next_conduction_band_eV": 0.0, "hole_mass_mₑ": 7.4, "hole_masses_by_direction_mₑ": {"along c": 3.9, "along a": 12, "along b": 15}, "hole_density_of_states_mass_mₑ": 5.0, "effective_density_of_valence_states_at_300_K_per_cm3": 2.8e+20, "valence_top_at": "Γ", "distance_to_the_next_valence_band_eV": 0.0}, "ground_state": {"method": "r²SCAN+rVV10", "program": "dft", "energy_above_hull_meV_per_atom": 0, "magnetic_order": "none"}, "notes_on_the_results": {"on_the_method": {"known_error": "We have no test on crystals of molecules or on bands as narrow as its electrons' and holes', whose masses depend strongly on the functional, and whose real carriers often hop as small polarons."}}, "run_times": {"this_property": ["r²SCAN+rVV10 single point with band energies, 5 runs (30 atoms, 16 k-points): from 32 s (bands at 18 k-points) to 8.0 min (bands at 320 k-points) on 16 vCPUs (Intel Xeon), summing to 21 min.", "r²SCAN+rVV10 single point with band energies (30 atoms, 16 k-points, bands at 1 k-point): 40 s on 4 vCPUs (Intel Xeon).", "BoltzTraP2, band interpolation and Boltzmann transport (30 atoms, 24 bands, 326 irreducible k-points): 6 s on 4 vCPUs (Intel Xeon).", "Together these used 5.6 vCPU-hours."]}}